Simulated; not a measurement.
{"formula": "K6CuSi2O8", "space_group": "P-1", "property": "lattice thermal conductivity", "of": {"temperature_K": 300}, "method": {"name": "the phonons' Boltzmann equation with three-phonon, four-phonon and isotope scattering but none by spins, and wave-like tunnelling between branches, on forces from r²SCAN", "program": "The DFT code, phono3py 4.13 and FourPhonon 1.3, with our own scripts for the force constants", "known_error": "In our test of r²SCAN near 300 K on 44 crystals that are bonded in three dimensions, it lay typically 13% above single crystals' measured values and 50% above polycrystals', and one in ten was off by a factor of 2. None of those was a metal or a magnet, or held hydrogen."}, "notes": ["The crystal is taken as perfectly ordered, and any mixing of its elements on one kind of site, as in a solid solution, would usually lower the conductivity, and greatly if their masses differ widely.", "The conductivity is a mean over directions, for the perfect lattice as it is at 0 K, whether or not that survives to this temperature.", "The force constants were fitted to the forces in 70 randomly displaced supercells, with Born charges found by perturbation theory with PBEsol+U, on the crystal as relaxed in that, with a U of 7 eV on Cu.", "The forces are those of the antiferromagnetic state that was calculated, at 0 K. Heat that the spins carry is left out, and so is their scattering of phonons. That scattering would lower the lattice's part, above all where the spins are disordered. In our test at 300 K, MnF₂, MnO and MnTe, and NiO and Fe₂O₃ with a U, came out at 0.7 to 1.4 times their measured conductivities, but Cr₂O₃ at 3.4 times.", "The strongest bonds set the cubic forces' share, which says little of a loosely held atom.", "The carriers' medians are weighted by the heat that each mode carries, and that of the free path needn't be the product of the other two. These medians follow whichever modes still carry the heat, so more scattering can raise them.", "Branches are counted from the lowest at each wavevector.", "The phonons' mesh has 441 wavevectors, and a listed mode's share of the heat is that of all its equivalent wavevectors together. The modes nearest Γ also stand for the longer waves that the mesh misses, so their shares, and those of the lowest frequencies, depend on the mesh.", "Tunnelling between branches is in the conductivity, and is left out of the shares of the heat and of the medians.", "An element's sites are numbered in the order in which the structure lists them.", "The heat capacity and the diffusivity too are the vibrations' alone.", "Wavevectors q are in the reciprocal axes of the conventional cell.", "The remaining notes are on the crystal's structure and ground state.", "r²SCAN can choose the wrong magnetic order, or give one to a crystal that really has none."], "caution": "The crystal's structure or ground state is in some doubt; see the notes after the results.", "values": {"conductivity_W_per_m_K": 1.3, "conductivity_by_axis_W_per_m_K": {"a": 1.1, "b": 1.2, "c": 1.4}, "principal_conductivities_W_per_m_K": [0.98, 1.4, 1.6], "isotopically_pure_conductivity_W_per_m_K": 1.3, "conductivity_in_100_nm_grains_W_per_m_K": 1.2, "conductivity_by_axis_within_one_100_nm_grain_W_per_m_K": {"a": 1.0, "b": 1.0, "c": 1.3}, "frequency_below_which_heat_is_carried_in_100_nm_grains_cm-1": {"50%": 56, "90%": 237}, "percent_of_heat_by_the_lowest_three_branches_in_100_nm_grains": 58, "lattice_thermal_diffusivity_mm2_per_s": 0.69, "isochoric_heat_capacity_MJ_per_m3_K": 1.93, "heat_carriers": {"median_free_path_nm": 9.6, "median_speed_km_per_s": 2.4, "median_lifetime_ps": 3.3, "percent_of_heat_capacity_that_carries_half_the_heat": 0.83}, "frequency_below_which_heat_is_carried_cm-1": {"50%": 49, "90%": 208}, "percent_of_heat_by_frequency_cm-1": {"0 to 50": 51, "50 to 100": 26, "100 to 150": 8, "150 to 200": 4, "200 to 250": 2, "250 to 300": 0, "300 to 350": 1, "350 to 400": 0, "400 to 450": 1, "450 to 500": 2, "over 500": 5}, "percent_of_heat_by_branch": {"1": 20, "2": 24, "3": 20, "4": 6, "5": 4, "6": 2, "7 to 51": 24}, "modes_that_carry_the_most_heat": [{"branch": 3, "at": "q = (1/9, 0, 0)", "equivalent_wavevectors": 2, "frequency_cm-1": 31, "speed_km_per_s": 5.1, "lifetime_ps": 11, "percent_of_heat": 3.0}, {"branch": 2, "at": "q = (0, 0, 1/7)", "equivalent_wavevectors": 2, "frequency_cm-1": 21, "speed_km_per_s": 3.3, "lifetime_ps": 25, "percent_of_heat": 2.9}, {"branch": 2, "at": "q = (0, 1/7, 0)", "equivalent_wavevectors": 2, "frequency_cm-1": 25, "speed_km_per_s": 3.3, "lifetime_ps": 21, "percent_of_heat": 2.8}, {"branch": 3, "at": "q = (0, 1/7, 0)", "equivalent_wavevectors": 2, "frequency_cm-1": 39, "speed_km_per_s": 5.3, "lifetime_ps": 7.3, "percent_of_heat": 2.5}, {"branch": 3, "at": "q = (0, 0, 1/7)", "equivalent_wavevectors": 2, "frequency_cm-1": 34, "speed_km_per_s": 5.1, "lifetime_ps": 8.0, "percent_of_heat": 2.3}, {"branch": 3, "at": "q = (1/9, 1/7, 0)", "equivalent_wavevectors": 2, "frequency_cm-1": 36, "speed_km_per_s": 4.3, "lifetime_ps": 9.2, "percent_of_heat": 2.0}, {"branch": 2, "at": "q = (1/9, 0, 0)", "equivalent_wavevectors": 2, "frequency_cm-1": 19, "speed_km_per_s": 3.0, "lifetime_ps": 20, "percent_of_heat": 1.8}, {"branch": 1, "at": "q = (1/9, 0, 0)", "equivalent_wavevectors": 2, "frequency_cm-1": 18, "speed_km_per_s": 2.8, "lifetime_ps": 19, "percent_of_heat": 1.6}], "heat_capacity_weighted_anharmonic_linewidth_percent_of_frequency": 3.8, "cubic_forces_at_classical_thermal_displacements_percent_of_harmonic": 18, "four_phonon_percent_of_heat_carrying_phonons_scattering": 13, "tunnelling_percent_of_conductivity": 22}, "structure": {"cell": {"a": 6.17, "b": 6.675, "c": 7.499, "alpha": 83.28, "beta": 87.48, "gamma": 69.87}, "sites": [["K", "2i", 0.1996, 0.1953, 0.5255], ["K", "2i", 0.2738, 0.3137, 0.0597], ["K", "2i", 0.3462, 0.6701, 0.3347], ["Cu", "1a", 0, 0, 0], ["Si", "2i", 0.2186, 0.7399, 0.7685], ["O", "2i", 0.0191, 0.0423, 0.2526], ["O", "2i", 0.1677, 0.5318, 0.7144], ["O", "2i", 0.254, 0.7291, 0.9895], ["O", "2i", 0.4363, 0.7754, 0.6579]], "relaxed_in": "r²SCAN", "starting_structure": "a calculated one from the Materials Project"}, "ground_state": {"method": "r²SCAN", "program": "dft", "energy_above_hull_meV_per_atom": 0, "magnetic_order": "antiferromagnetic"}, "notes_on_the_results": {"notes": ["The direction of the lowest principal value lies 30° from a.", "The conductivity would be 14% higher without four-phonon scattering, and unchanged in the relaxation-time approximation.", "Our own correction for the longest sound waves, which phono3py's mesh samples poorly, gives 12% of the conductivity.", "The grains' walls are taken to scatter every phonon. The conductivity in grains includes 0.29 W/(m K) of tunnelling, which was calculated again with the walls' scattering added to the modes' widths. The values by axis within one grain include tunnelling.", "Tunnelling isn't calculated again for the mean values without four-phonon scattering and with one isotope of each element, but is held at 0.29 W/(m K).", "By the fitted force constants, the lowest optical mode at Γ is 57 cm⁻¹, with 95% of its kinetic energy on K (66% on K3 and 21% on K2); and the lowest mode of the waves that double the cell, at q = (0, 0, 1/2), is 50 cm⁻¹, with 78% of its kinetic energy on K (44% on K3 and 22% on K1) and 17% on O. A mode can be low because its atoms are heavy, so these shares needn't show which atom is held most loosely.", "A separate calculation of its harmonic spectrum, by frozen waves, found no imaginary mode at its own wavevectors.", "The remaining notes are on the crystal's structure and ground state.", "Without a U, the gap in r²SCAN of a compound with moments on an open d shell can be several times too narrow."]}, "run_times": {"this_property": ["Drawing of randomly displaced supercells: 4 s on 4 vCPUs (AMD EPYC).", "r²SCAN single point, 74 runs (spin-polarised): from 29 s (102 atoms, 4 k-points) to 3.8 min (170 atoms, 9 k-points) on 16 vCPUs (AMD EPYC), summing to 87 min.", "PBEsol+U single point, 3 runs (34 atoms, spin-polarised): from 12 s (24 k-points) to 29 s (72 k-points) on 16 vCPUs (AMD EPYC), summing to 55 s.", "PBEsol+U search for the lowest filling of the orbitals (34 atoms, 6 k-points, spin-polarised, light settings): 9 s on 4 vCPUs (AMD EPYC).", "PBEsol+U relaxation (34 atoms, 24 k-points, spin-polarised, 5 steps): 28 s on 16 vCPUs (AMD EPYC).", "PBEsol+U single point with band energies, 2 runs (34 atoms, 72 k-points, spin-polarised): 32 s (bands at 30 k-points) and 58 s (bands at 85 k-points) on 16 vCPUs (AMD EPYC).", "PBEsol+U DFPT permittivity and Born charges with their ground state (34 atoms, 36 k-points, further k-points of its own for the field's response, spin-polarised): 1.8 min on 16 vCPUs (AMD EPYC).", "phono3py and FourPhonon, phonon Boltzmann transport with three-phonon scattering and randomly sampled four-phonon processes, after a fit of force constants to given forces (17 atoms, 441 three-phonon q-points): 11 min on 16 vCPUs (AMD EPYC).", "Together these used 27 vCPU-hours."]}}